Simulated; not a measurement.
{"formula": "NbAu2", "space_group": "P6/mmm", "property": "lattice thermal conductivity", "of": {"temperature_K": 600}, "method": {"name": "the phonons' Boltzmann equation with three-phonon, four-phonon and isotope scattering but none by electrons, and wave-like tunnelling between branches, on forces from r²SCAN", "program": "The DFT code, phono3py 4.13 and FourPhonon 1.3, with our own scripts for the force constants", "known_error": "In our test on six metals, against the lattice's part in published calculations that have the electrons' scattering, three came within 15% and three were about 2 to 4 times too high, and four carbides and nitrides that we checked for their high values were 4 to 9 times too high."}, "notes": ["The conductivity is a mean over directions, for the perfect lattice as it is at 0 K, whether or not that survives to this temperature.", "The force constants were fitted to the forces in 78 randomly displaced supercells, without the long-range forces of Born charges, which need a gap.", "In r²SCAN the crystal has no gap, or one of under 0.1 eV. Heat that electrons carry, which is most of a good metal's, is left out, and so is their scattering of phonons. In our test, InAs, InSb and black phosphorus, whose calculated gaps are under 0.1 eV, came within 13% of their measured conductivities. Cu, TiC and θ-TaN came within 15% of the lattice's part in published calculations that have that scattering, but W was 4 times as high. Al was about 2 to 3.5 times as high as published even without it.", "The strongest bonds set the cubic forces' share, which says little of a loosely held atom.", "The carriers' medians are weighted by the heat that each mode carries, and that of the free path needn't be the product of the other two. These medians follow whichever modes still carry the heat, so more scattering can raise them.", "The carriers' speed along a direction is only its part that way, and the figures that name no direction are of the mean.", "Branches are counted from the lowest at each wavevector.", "The phonons' mesh has 5,625 wavevectors, and a listed mode's share of the heat is that of all its equivalent wavevectors together. The modes nearest Γ also stand for the longer waves that the mesh misses, so their shares, and those of the lowest frequencies, depend on the mesh. The four-phonon rates are sampled at random, so the lifetime and share of a mode that is scattered mostly that way can be far off.", "Tunnelling between branches is in the conductivity, and is left out of the shares of the heat and of the medians. Tunnelling isn't calculated again for any figure in grains, with one isotope or without four-phonon scattering.", "The grains' walls are taken to scatter every phonon.", "The heat capacity and the diffusivity too are the vibrations' alone.", "The supercells' electrons are smeared by 0.2 eV, which weakens any anomaly that comes from the Fermi surface.", "Wavevectors q are in the reciprocal axes of the conventional cell.", "The values leave out spin–orbit coupling."], "caution": "Some of these results are doubtful; see the notes after them.", "values": {"conductivity_W_per_m_K": 5.1, "conductivity_by_axis_W_per_m_K": {"a": 2.6, "b": 2.6, "c": 10}, "isotopically_pure_conductivity_W_per_m_K": 5.1, "conductivity_in_100_nm_grains_W_per_m_K": 4.4, "lattice_thermal_diffusivity_mm2_per_s": 2.1, "isochoric_heat_capacity_MJ_per_m3_K": 2.39, "heat_carriers": {"median_free_path_nm": 8.7, "median_speed_km_per_s": 2.5, "median_lifetime_ps": 3.3, "percent_of_heat_capacity_that_carries_half_the_heat": 7.3}, "heat_carriers_along_the_best_direction": {"median_speed_km_per_s": 2.5, "median_lifetime_ps": 2.9, "percent_of_heat_capacity_that_carries_half_the_heat": 6.2}, "heat_carriers_along_the_worst_direction": {"median_speed_km_per_s": 1.6, "median_lifetime_ps": 5.1, "percent_of_heat_capacity_that_carries_half_the_heat": 1.1}, "frequency_below_which_heat_is_carried_cm-1": {"50%": 84, "90%": 150}, "percent_of_heat_by_frequency_cm-1": {"0 to 20": 3, "20 to 40": 12, "40 to 60": 14, "60 to 80": 17, "80 to 100": 17, "100 to 120": 6, "120 to 140": 13, "140 to 160": 13, "160 to 180": 4, "over 180": 1}, "percent_of_heat_by_branch": {"1": 9, "2": 25, "3": 29, "4": 18, "5": 8, "6": 5, "7 to 9": 7}, "modes_that_carry_the_most_heat": [{"branch": 3, "at": "q = (1/15, 0, 0)", "equivalent_wavevectors": 6, "frequency_cm-1": 24, "speed_km_per_s": 4.4, "lifetime_ps": 36, "percent_of_heat": 2.2}, {"branch": 3, "at": "q = (1/15, 0, 1/25)", "equivalent_wavevectors": 12, "frequency_cm-1": 30, "speed_km_per_s": 4.0, "lifetime_ps": 20, "percent_of_heat": 1.7}, {"branch": 4, "at": "q = (2/15, 1/15, 1/25)", "equivalent_wavevectors": 24, "frequency_cm-1": 63, "speed_km_per_s": 3.8, "lifetime_ps": 8.3, "percent_of_heat": 0.9}, {"branch": 3, "at": "q = (1/15, 0, 2/25)", "equivalent_wavevectors": 12, "frequency_cm-1": 49, "speed_km_per_s": 4.3, "lifetime_ps": 11, "percent_of_heat": 0.9}, {"branch": 3, "at": "q = (1/15, 1/15, 1/25)", "equivalent_wavevectors": 12, "frequency_cm-1": 44, "speed_km_per_s": 4.0, "lifetime_ps": 12, "percent_of_heat": 0.9}, {"branch": 2, "at": "q = (1/15, 0, 0)", "equivalent_wavevectors": 6, "frequency_cm-1": 12, "speed_km_per_s": 2.1, "lifetime_ps": 58, "percent_of_heat": 0.9}, {"branch": 2, "at": "q = (1/15, 0, 1/25)", "equivalent_wavevectors": 12, "frequency_cm-1": 21, "speed_km_per_s": 2.8, "lifetime_ps": 20, "percent_of_heat": 0.8}, {"branch": 1, "at": "q = (1/15, 0, 1/25)", "equivalent_wavevectors": 12, "frequency_cm-1": 14, "speed_km_per_s": 2.0, "lifetime_ps": 35, "percent_of_heat": 0.7}], "heat_capacity_weighted_anharmonic_linewidth_percent_of_frequency": 2.6, "cubic_forces_at_classical_thermal_displacements_percent_of_harmonic": 24, "four_phonon_percent_of_heat_carrying_phonons_scattering": 20, "tunnelling_percent_of_conductivity": 2}, "structure": {"cell": {"a": 4.662, "c": 2.743}, "sites": [["Nb", "1a", 0, 0, 0], ["Au", "2d", "1/3", "2/3", 0.5]], "relaxed_in": "r²SCAN", "starting_structure": "a measured one from the Crystallography Open Database"}, "ground_state": {"method": "r²SCAN", "program": "dft", "energy_above_hull_meV_per_atom": 0, "magnetic_order": "none"}, "notes_on_the_results": {"notes": ["These force constants put the top of the spectrum at 198 cm⁻¹, where frozen waves give 189, so the fit is doubtful.", "The conductivity would be 39% higher without four-phonon scattering, and 9% lower in the relaxation-time approximation.", "Our own correction for the longest sound waves, which phono3py's mesh samples poorly, gives 3% of the conductivity.", "In its harmonic spectrum, by frozen waves, a mode at Γ or on the zone's boundary is too soft, beside the calculation's noise, to be sure of its frequency or that it's real.", "The remaining notes are on the crystal's structure and ground state.", "Learned potentials relaxed some other structures of this formula and put them higher, and DFT didn't calculate them, so one may still be lower."]}, "run_times": {"this_property": ["Drawing of randomly displaced supercells: 1 s on 4 vCPUs (AMD EPYC).", "r²SCAN single point, 78 runs: from 10 s (18 atoms, 60 k-points) to 1.8 min (30 atoms, 80 k-points) on 16 vCPUs, summing to 33 min.", "r²SCAN single point, 4 runs (18 atoms): from 27 s (45 k-points) to 75 s (54 k-points) on 4 vCPUs (AMD EPYC), summing to 4.1 min.", "phono3py and FourPhonon, phonon Boltzmann transport with three-phonon scattering and randomly sampled four-phonon processes, after a fit of force constants to given forces (3 atoms, 5,625 three-phonon q-points): 4.5 min on 16 vCPUs (AMD EPYC).", "Together these used 10 vCPU-hours."]}}